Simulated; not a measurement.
{"formula": "NdTe2", "space_group": "P4/nmm", "property": "relaxed structure and ground state", "method": {"name": "PBEsol", "program": "our DFT code", "in_general": "The crystal is relaxed with density functional theory in our DFT code, a plane-wave PAW code, using PBEsol, a GGA functional, with spin. DFT starts from a learned potential's guess (PET-MAD or PET-OMat) where that lies near the starting structure, and from the starting structure too where the guess goes far. A few collinear magnetic orders are tried wherever a moment survives, and the relaxation keeps the starting symmetry unless such an order lowers it. All this is at 0 K, for perfectly ordered crystals, without zero-point energy, spin–orbit coupling, a Hubbard U or long-range dispersion forces.", "caveats": ["Holding 4f in the core can leave false steps in formation energy against La and Lu, which keep it in the valence. We haven't measured them in PBEsol. A frozen 4f shell overstates the lanthanides' contraction. In our r²SCAN tests against measured cells, insulators' volumes were typically 2% too large with Pr or Nd and 1 to 2% too small with Dy to Tm, against 0.5% too large with Y, La or Lu.", "Our PAW files hold the 4f electrons of Nd in the core, as those of a trivalent ion, so its 4f moments and levels are left out unless a method treats that shell by name."]}, "notes": ["Nd is calculated as trivalent, with its 4f electrons held in the core, so their moment and levels are left out. Its PAW file is pslibrary's, regenerated by Quantum ESPRESSO 7.5's atomic code with an added f projector that was set by agreement with VASP.", "Holding 4f in the core can leave false steps in formation energy against La and Lu, which keep it in the valence. We haven't measured them in PBEsol. A frozen 4f shell overstates the lanthanides' contraction. In our r²SCAN tests against measured cells, insulators' volumes were typically 2% too large with Pr or Nd and 1 to 2% too small with Dy to Tm, against 0.5% too large with Y, La or Lu."], "structure": {"origin_choice": 2, "cell": {"a": 4.44, "c": 9.016}, "sites": [["Nd", "2c", 0.25, 0.25, 0.2714], ["Te", "2a", 0.75, 0.25, 0], ["Te", "2c", 0.25, 0.25, 0.6306]], "relaxed_in": "PBEsol", "starting_structure": "a calculated one from the Materials Project", "before_relaxation": {"space_group": "P4/nmm", "origin_choice": 2, "cell": {"a": 4.514, "c": 9.171}, "sites": [["Nd", "2c", 0.25, 0.25, 0.2721], ["Te", "2a", 0.75, 0.25, 0], ["Te", "2c", 0.25, 0.25, 0.6297]]}}, "values": {"volume_Å3_per_atom": 29.62, "density_g_per_cm3": 7.46, "formation_energy_eV_per_atom": -1.288, "band_gap_eV": 0.0, "magnetic_order_without_4f_moments": "none"}, "notes_on_the_results": {"notes": ["Relaxed NdTe₂: space group P4/nmm, 6 atoms in the primitive cell, 29.62 Å³ per atom, 7.46 g/cm³", "Neighbours: Nd has 9 Te (1 at 3.24, 4 at 3.26 and 4 at 3.30 Å). Te1 has 4 Te at 3.14 Å and 4 Nd at 3.30 Å. Te2 has 5 Nd (1 at 3.24 and 4 at 3.26 Å).", "Formation energy: −1.288 eV per atom, from double hcp Nd (space group P6_3/mmc) and trigonal Te (space group P3_121).", "Magnetism: no moments. No lower state came from starting with parallel spins. Nd's 4f moment is left out, since its 4f electrons are held in the core.", "Band gap (PBEsol): none, so it is a metal. The density of states at the Fermi level, averaged over about 0.1 eV, is 0.20 per eV per atom."]}, "run_times": {"this_calculation": ["The learned potential PET-OMat, first guess at the structure, which DFT may not use (6 atoms): 10 s on 4 vCPUs (AMD EPYC).", "Our DFT code, PBEsol single point, 5 runs (6 atoms): from 3 s (192 k-points, light settings) to 8 s (192 k-points, spin-polarised, light settings) on 4 vCPUs (AMD EPYC), summing to 28 s.", "Our DFT code, PBEsol relaxation, 2 runs (6 atoms): 19 s (196 k-points, 6 steps) and 26 s (486 k-points, 5 steps) on 4 vCPUs (AMD EPYC).", "Our DFT code, PBEsol single point with band energies (6 atoms, 294 k-points, bands at 126 k-points): 11 s on 4 vCPUs (AMD EPYC).", "Together these used 6.3 vCPU-minutes."]}}